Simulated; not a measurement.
{"formula": "Ba3SnO", "space_group": "Pm-3m", "property": "surface energy and work function", "of": {"face": "(1 0 0)", "termination": "half a plane of Ba2O, with BaSn at 2.72 Å beneath it as cut"}, "method": {"name": "r²SCAN+rVV10 on a slab", "program": "dft", "known_error": "In our r²SCAN tests, work functions were 0.2 eV too low on average and up to 0.7 (37 faces of 16 crystals), and five elements' mean surface energies within 21% of measurement; compounds' are untested."}, "notes": ["The surface stress is rough: in our test on one face of a metal, it went from 0.8 to 1.9 N/m with the mesh and the thickness.", "The cut leaves half of one plane on each side, and a face that ends in a whole plane can have very different values.", "The cut breaks 13.5 Ba–Sn (3.84 Å) and 6.8 Ba–O (2.72 Å) bonds per nm², for the two new faces together.", "The slab is bare and stoichiometric. A learned potential (PET-OMat) chose its cut and starting positions, from which r²SCAN+rVV10 relaxed it, with its middle held. A reconstruction may have been missed, and no other thickness was tried.", "The values leave out spin–orbit coupling."], "caution": "The crystal's structure or ground state is in some doubt; see the notes after the results.", "values": {"surface_energy_J_per_m2": 0.74, "work_function_eV": 1.76, "tensile_surface_stress_averaged_over_directions_N_per_m": 0.9, "outer_atoms_move_out_from_slab_middle_A": {"Ba": -0.2, "O": -0.22}}, "structure": {"cell": {"a": 5.436}, "sites": [["Ba", "3c", 0, 0.5, 0.5], ["Sn", "1a", 0, 0, 0], ["O", "1b", 0.5, 0.5, 0.5]], "relaxed_in": "r²SCAN+rVV10", "starting_structure": "a measured one from the Crystallography Open Database", "slab": {"atoms": 30, "thickness_A": 16.3, "surface_cell": {"a": 5.44, "b": 10.87, "gamma": 90.0}}}, "ground_state": {"method": "r²SCAN+rVV10", "program": "dft", "energy_above_hull_meV_per_atom": 0, "magnetic_order": "none"}, "notes_on_the_results": {"notes": ["Another cut of this face gives 0.77 J/m², as the mean of its two sides.", "The remaining notes are on the crystal's structure and ground state.", "The ground state's bands, in r²SCAN+rVV10, touch or overlap only slightly, and that functional can close a real gap."]}, "run_times": {"this_property": ["The learned potential PET-OMat, screening and relaxations of candidate slabs, 3 runs (at most 112 atoms): from 45 s (1 face) to 1.9 min (7 faces) on 16 vCPUs (AMD EPYC), summing to 3.5 min.", "r²SCAN+rVV10 relaxation in a fixed cell, 5 runs (cell with vacuum): from 90 s (15 atoms, 49 k-points, 6 steps) to 12 min (30 atoms, 28 k-points, 7 steps) on 16 vCPUs (AMD EPYC), summing to 23 min.", "r²SCAN+rVV10 single point, 7 runs: from 15 s (10 atoms, 600 k-points) to 2.5 min (50 atoms, 40 k-points, cell with vacuum) on 16 vCPUs (AMD EPYC), summing to 8.8 min.", "r²SCAN+rVV10 single point, 3 runs (5 atoms): from 21 s (1,200 k-points) to 51 s (1,360 k-points) on 4 vCPUs (AMD EPYC), summing to 2.0 min.", "Together these used 9.6 vCPU-hours.", "These runs were for 5 cuts of its faces together."]}}